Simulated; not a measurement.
{"formula": "Na3Pb2NpS6", "space_group": "C2/m", "property": "magnetic ground state among collinear orders", "method": {"name": "r²SCAN", "program": "dft", "known_error": "On compounds of Ce, Yb and the actinides in our tests, it told rightly whether a magnet has a net moment or is an antiferromagnet in 29 of 41, and gave moments to 30 of 43 that have no magnetic order."}, "notes": ["The moments are spins alone, and a site's is that within a sphere whose radius is about 0.4 of its atom's shortest bond.", "A label such as S1 counts that element's sites, in the structure's order.", "The values with spin–orbit coupling rest on a further run, with no atom moved and the spins started along c. All the others leave it out. A small change in an actinide's spin doesn't show that the coupling matters little.", "A partly filled 5f shell has several states in r²SCAN, and a calculation can end in one that is up to 0.1 eV per atom above the lowest, with another gap and another ranking of the magnetic orders.", "The moments on neptunium are the spins alone, without the orbital moment, which opposes the spin and is usually as large or larger. The real moments on neptunium, and their order, may be quite different, or they may vanish.", "r²SCAN puts the filled 5f levels of neptunium too high and the empty ones too low, so the real gap may be much wider than r²SCAN's.", "With spin–orbit coupling a gap in r²SCAN is usually too narrow, so it needn't be nearer the real one than the gap without."], "caution": "Some of these results are doubtful; see the notes after them.", "structure": {"cell": {"a": 7.198, "b": 12.407, "c": 6.94, "beta": 110.13}, "sites": [["Na", "2a", 0, 0, 0], ["Na", "4g", 0, 0.3277, 0], ["Pb", "4h", 0, 0.1688, 0.5], ["Np", "2d", 0, 0.5, 0.5], ["S", "4i", 0.2783, 0, 0.7268], ["S", "8j", 0.2322, 0.3486, 0.7376]], "relaxed_in": "r²SCAN", "starting_structure": "a calculated one from the Alexandria database"}, "values": {"magnetic_order": "antiferromagnetic", "kind_of_order_is_decided_in_this_method": true, "net_moment_μB_per_formula_unit": 0.0, "site_moments_μB": {"Np": [2.42, -2.42], "S1": [0.11, -0.11], "S2": [0.06, -0.06]}, "with_spin_orbit": {"sizes_of_spin_moments_μB": {"Np": 2.22}}, "without_it_on_the_same_k_points": {"sizes_of_spin_moments_μB": {"Np": 2.42}}, "list_of_orders": [{"order": "the ground state's order (spins opposed in all of the Np–Np pairs at 6.94 Å, half at 7.17 Å and all at 7.20 Å)", "energy_meV_per_magnetic_atom": -3.7}, {"order": "spins opposed in none of the Np–Np pairs at 6.94 Å, half at 7.17 Å and all at 7.20 Å", "energy_meV_per_magnetic_atom": -3.3}, {"order": "spins opposed in all of the Np–Np pairs at 6.94 Å, none at 7.17 Å and none at 7.20 Å", "energy_meV_per_magnetic_atom": -0.9}, {"order": "parallel spins", "energy_meV_per_magnetic_atom": 0}]}, "ground_state": {"method": "r²SCAN", "program": "dft", "energy_above_hull_meV_per_atom": 17}, "notes_on_the_results": {"notes": ["By their coarse meshes of k-points, the list's energies can be several meV off.", "Spins are opposed in all of the Np–Np pairs at 6.94 Å and in half at 7.17 Å. The spins form alternating (1 1 −1) layers, 5.2 Å apart. With its spins parallel, the net moment is 2.00 μB per formula unit, which counts the spin outside the spheres too.", "This is the lowest state found from seven collinear starts. The list's distances and energies, per Np, are from rougher runs with fewer k-points, on the structure relaxed from parallel spins. With the full k-points, and relaxed only where that promised a gain, this state lies 3.6 meV per Np below parallel spins. Relaxing this order promised next to no gain, so its structure is the one to which the parallel start relaxed. The list leaves out further states, from +0.8 up."]}}